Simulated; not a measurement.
{"formula": "Y4GeSbTe2", "space_group": "P2/m", "property": "electric field gradients and quadrupole couplings", "method": {"name": "r²SCAN+rVV10", "program": "dft", "known_error": "In our tests on 74 crystals, 83 quadrupole couplings of various elements lay typically 10% from the measured ones, and within 25% four times in five, though small ones can be far off."}, "notes": ["The gradients are for atoms at rest. Vzz is the tensor's principal value of largest size. A coupling is the size of eQVzz/h, for the isotope's tabulated quadrupole moment Q (Stone, IAEA, INDC(NDS)-0833, 2021). A site's number counts its element's sites in the structure's order.", "Spin–orbit coupling is left out, which can move the gradients at and beside Sb and Te. In our tests it moved some heavy elements' by next to nothing, and Bi's in Bi₂Se₃ by over half."], "caution": "Some of these results are doubtful; see the notes after them.", "values": {"sites": {"Y1": {"Vzz_1e21_V_per_m2": -0.91, "asymmetry": 0.5}, "Y2": {"Vzz_1e21_V_per_m2": 1.02, "asymmetry": 0.64}, "Ge": {"Vzz_1e21_V_per_m2": 0.93, "asymmetry": 0.04, "isotope": "73Ge", "quadrupole_coupling_size_MHz": 4.39, "highest_NQR_line_MHz": 0.731}, "Sb": {"Vzz_1e21_V_per_m2": 1.53, "asymmetry": 0.27, "Vzz_axis": "at 50° to its shortest bond (to Y)", "isotope": "121Sb", "quadrupole_coupling_size_MHz": 20.0, "highest_NQR_line_MHz": 5.93}, "Te1": {"Vzz_1e21_V_per_m2": -1.28, "asymmetry": 0.86}, "Te2": {"Vzz_1e21_V_per_m2": 2.52, "asymmetry": 0.18}}}, "structure": {"cell": {"a": 7.473, "b": 4.291, "c": 7.508, "beta": 109.31}, "sites": [["Y", "2m", 0.2426, 0, 0.7703], ["Y", "2n", 0.23, 0.5, 0.2244], ["Ge", "1a", 0, 0, 0], ["Sb", "1e", 0.5, 0.5, 0], ["Te", "1f", 0, 0.5, 0.5], ["Te", "1g", 0.5, 0, 0.5]], "relaxed_in": "r²SCAN+rVV10", "starting_structure": "a calculated one from the Alexandria database"}, "ground_state": {"method": "r²SCAN+rVV10", "program": "dft", "energy_above_hull_meV_per_atom": 6, "magnetic_order": "none"}, "notes_on_the_results": {"notes": ["By Löwdin's projections, Sb's p orbital along the axis of Vzz holds 1.35 electrons, and the two across it 1.33 each on average. These counts move charge from anions to cations, so they compare only between sites with like neighbours, and to about 0.03 electron. In our tests an imbalance of under 0.2 electron followed the gradient poorly.", "At Y1, Y2, Ge, Te1 and Te2, a coarser mesh of k-points may change the gradient by up to a quarter, or by 0.04 × 10²¹ V/m² where it is small.", "Where the asymmetry is near 1, Vzz's sign and axis say little."]}, "run_times": {"this_property": ["r²SCAN+rVV10 single point with electric field gradients, 2 runs (8 atoms): 24 s (864 k-points) and 39 s (1,760 k-points) on 16 vCPUs (AMD EPYC).", "r²SCAN+rVV10 single point (8 atoms, 384 k-points): 10 s on 16 vCPUs (AMD EPYC).", "Together these used 19 vCPU-minutes."]}}